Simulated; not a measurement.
{"formula": "ZnGa4As4S", "space_group": "R3m", "property": "point defect", "of": {"defect": "F on S's site"}, "method": {"name": "r²SCAN supercell at one k-point, searched from several starting structures in PBEsol, corrected for its size, and set against HSE06's band edges", "program": "VASP 6.6.1, with our DFT code for the band edges and the permittivity, and pydefect 0.10.1 for the correction"}, "notes": ["Charges from +1 to −1 were calculated, in a supercell of 70 atoms whose images lie 10.5 Å apart. There, at one mean-value k-point, away from Γ, VASP relaxed 13 defect structures with PBEsol, and then, with r²SCAN, the best at each charge that the defect held. A relaxation stops, often at its first step in the second functional, once it is predicted to gain under 4 meV more in the first or 8 meV in the second, and that gain is counted. One that runs out of steps may have up to 50 meV left. The size correction (after Kumagai and Oba) uses a static permittivity of 12.3 to 12.8 by axis.", "F₂ is taken as no richer than at 1000 K and 1 bar, and all else is at 0 K.", "Only the nearest neighbours are listed, so longer bonds may be left out."], "caution": "Some of these results are doubtful; see the notes after them.", "values": {"host_band_gap_eV": 1.42, "stable_charges": [1, -1], "further_charges_may_be_stable": true, "transition_levels": [{"charges": "+1/-1", "above_valence_band_eV": null, "below_conduction_band_eV": null}], "formation_energy_with_fermi_level_at_valence_band_top_eV": {"+1": 0.55, "0": 1.82, "-1": 2.05}, "formation_energy_with_fermi_level_in_mid_gap_eV": 1.26, "growth_for_these_energies": {"favours_the_defect": "most", "chemical_potentials_from_elements_at_0_K_eV": {"F": -3.89, "S": -1.96}, "in_equilibrium_with": ["the phases into which the crystal would decompose, in its place", "elemental Zn", "solid ZnS from the Materials Project", "solid ZnF₂ from the Materials Project"]}}, "structure": {"cell": {"a": 3.977, "c": 48.6}, "sites": [["Zn", "3a", 0, 0, 0], ["Ga", "3a", 0, 0, 0.1994], ["Ga", "3a", 0, 0, 0.3978], ["Ga", "3a", 0, 0, 0.6003], ["Ga", "3a", 0, 0, 0.7985], ["As", "3a", 0, 0, 0.1486], ["As", "3a", 0, 0, 0.5496], ["As", "3a", 0, 0, 0.7477], ["As", "3a", 0, 0, 0.9505], ["S", "3a", 0, 0, 0.3501]], "relaxed_in": "r²SCAN", "starting_structure": "a calculated one, made by putting other elements into a structure from the Materials Project or the Crystallography Open Database and relaxing it with the learned potential PET-OMat"}, "ground_state": {"method": "r²SCAN", "program": "our DFT code", "energy_above_hull_meV_per_atom": 22, "magnetic_order": "none"}, "notes_on_the_results": {"notes": ["Aligned by the mean electrostatic potential, HSE06's valence-band top lies 0.16 eV below r²SCAN's, and its conduction-band bottom 0.24 eV above r²SCAN's, whose gap is 1.02 eV with the supercell's settings. Unless it is said below, a deep level stays put while those edges move, so its depth changes by that edge's shift.", "It isn't clear whether one of its orbitals shifts with a band edge from r²SCAN to HSE06, which leaves its donor level and its acceptor level unsettled.", "At a charge of +1, it has 1 Ga at 1.90 Å, where S had 1 Ga at 2.32 Å and 3 Zn at 2.44 Å (of which 3 Zn are now 2.68 to 3.44 Å away), and lies 0.5 Å off the site. At a charge of −1, it has 2 Zn at 2.12 Å and 1 Ga at 2.31 Å, where S had 1 Ga at 2.32 Å and 3 Zn at 2.44 Å (of which 1 Zn is now 3.26 Å away), and lies 1.1 Å off the site, and one Ga atom has moved 0.9 Å towards the defect's site.", "These energies put the crystal 22 meV per atom above its competing phases of other formulas, which is within the functional's error, so it is taken as level with them, which narrows the chemical potentials' range or fixes them.", "Not every starting structure settled in the search for a distortion that traps an electron at a charge of +1, so a lower state at a charge of 0 may have been missed.", "These numbers aren't settled, and are only for information. Counted from the valence-band top, the runs put the level (+1/−1) at 0.75 eV.", "The remaining notes are on the crystal's structure and ground state.", "At its size, the gap in r²SCAN is typically 20 to 40% too narrow, by our tests, and can be under half the real one."], "on_the_method": {"known_error": "Twenty donors' levels were 0.15 eV from measured ones on average, but the seven deeper than 0.1 eV were 0.4 off and the worst 1.4; formation energies were 0.5 eV off for Schottky and Frenkel pairs, nearly all in halides, and a like calculation of neutral oxygen vacancies was 0.8 eV off."}}, "run_times": {"this_property": ["Our DFT code, r²SCAN single point (10 atoms, 49 k-points): 7 s on 4 vCPUs (Intel Xeon 6975P-C).", "Our DFT code, HSE06 single point with band energies (10 atoms, 100 k-points, bands at 2 k-points): 1.9 min on 16 vCPUs (AMD EPYC).", "Our DFT code, r²SCAN single point with band energies (10 atoms, 100 k-points, bands at 4 k-points): 11 s on 4 vCPUs (AMD EPYC).", "Our DFT code, r²SCAN DFPT Γ-point phonons, permittivity and Born charges with their ground state (10 atoms, 121 k-points, 484-point k-mesh for the density and further k-points of its own for the field's response): 3.0 min on 16 vCPUs (AMD EPYC).", "pydefect, finite-size charge corrections, 11 runs: 2 s each on 4 vCPUs (Intel Xeon), summing to 22 s.", "Its runs, timed or not, include those on the perfect crystal, and any on an element, but not those behind its hull of competing phases."]}}